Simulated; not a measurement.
{"formula": "BiVO4", "space_group": "I4_1/a", "property": "core-level shift in X-ray photoemission", "of": {"line": "Bi 4f", "reference": "bismuth, in space group 166"}, "method": {"name": "r²SCAN without spin–orbit coupling, with a core electron taken out of one atom in a supercell of 72 atoms, and the valence electrons relaxed (ΔSCF). Our own script subtracts the reference crystal's result", "program": "VASP 6.6.1, with our DFT code and pydefect 0.10.1 for a charged supercell's images", "known_error": "In our tests on 16 lines of oxides with a gap, 11 shifts were 0.4 to 1.5 eV above the measured ones, by 1.1 on average, and the others, which were Ti's and those of the narrow-gap Bi₂O₂Se, were up to 0.8 below them."}, "notes": ["The hole leaves the supercell charged. The screening part includes a correction of +0.33 eV for its periodic images, with the electrons' permittivity of 5.8 to 6.8 that our DFT code gives in r²SCAN.", "Counted from the valence band's top, as the known error's measurements of such crystals are too, a shift tells as much of that top as of the atom's charge. Counted from the Fermi level, as most spectra are, the line would lie higher by up to that top's real distance from the conduction band. The top is r²SCAN's, whose error differs between kinds of state, so a small shift between two crystals with unlike tops may be the functional's.", "A positive shift is a higher binding energy than the reference's. The initial-state part is from the level's depth in the ground state, and the screening part is positive where the hole is screened less well than in the reference. Satellites, vibrations and surfaces are left out.", "The level's depth is from the crystal's own cell, and the screening part from two runs of the supercell with the same settings, with the hole and without. There the hole's atom is a species of its own, and the others may have softer PAW files.", "The reference was calculated at its measured structure.", "The remaining notes are on the crystal's structure and ground state.", "With spin–orbit coupling a gap in r²SCAN is usually too narrow, so it needn't be nearer the real one than the gap without."], "caution": "Some of these results are doubtful; see the notes after them.", "structure": {"origin_choice": 2, "cell": {"a": 5.121, "c": 11.621}, "sites": [["Bi", "4a", 0, 0.25, 0.125], ["V", "4b", 0, 0.25, 0.625], ["O", "16f", 0.1391, 0.0011, 0.7037]], "relaxed_in": "r²SCAN", "starting_structure": "a calculated one from the Materials Project"}, "values": {"binding_energy_from_the_valence_band_top_eV": 157.32, "binding_energy_shift_eV": 0.32, "initial_state_part_eV": -0.84, "screening_part_eV": 1.16, "counted_from": "the valence band's top", "reference_counted_from": "the Fermi level"}, "ground_state": {"method": "r²SCAN", "program": "our DFT code", "energy_above_hull_meV_per_atom": 0, "magnetic_order": "none"}, "notes_on_the_results": {"notes": ["In the supercell of the reference, bismuth, the hole raises the Fermi level by 0.3 eV, so these energies may all be too low by up to that much.", "The remaining notes are on the crystal's structure and ground state.", "The crystal's relaxation began in space group C2/c with 12 atoms in the primitive cell, and ended within 0.03 Å of the higher symmetry of space group I4_1/a.", "Without spin–orbit coupling, a wide gap in r²SCAN of an oxide of Bi is typically within about 10% of the measured edge of absorption."]}, "run_times": {"this_property": ["Our DFT code, r²SCAN DFPT permittivity and Born charges with their ground state (12 atoms, 128 k-points, 128-point k-mesh for the density and further k-points of its own for the field's response): 19 s on 16 vCPUs (AMD EPYC).", "pydefect, image-charge correction: 2 s on 4 vCPUs (AMD EPYC).", "Its runs, timed or not, include those on its reference."]}}